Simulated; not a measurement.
{"formula": "NaSnF5", "space_group": "C2/c", "property": "orbital make-up of the electronic states", "method": {"name": "r²SCAN, with Löwdin's projections of the states", "program": "our DFT code", "known_error": "In our tests on 61 crystals, our DFT code and VASP agreed within 0.05 eV on a centre and 1 point on a share nine times in ten, but another choice of orbitals often changes a share by 10 to 60% of itself, and typically moves a centre by 0.1 eV, or by 0.3 for an early metal's d and 0.7 for a metal's p."}, "notes": ["Our DFT code projects the states on free atoms' orbitals, made orthogonal by Löwdin's method, and our own script averages over energy, so counts and shares are approximate.", "A shell's centre is the mean energy of the middle 80% of its filled states, over all its element's atoms, and its marks are the means around their 10% and 90% points. Its count includes its share of the bonds, so a formally empty shell has one too.", "What a shell has below the lowest energy that is counted, as in the 2s bands of N, O and F, is left out, so its count can be short.", "Energies are from the valence-band top, and states are counted down to −12 eV, or −17 for Sn 5s. A shell may have gaps between its marks, so its centre is a mean and needn't be a level. Weight in a distant band can pull a mark far out, and the centre too.", "The shares of the highest filled and the lowest empty state are means over any states that are degenerate with them. Those within 0.3 eV can differ, since a flatter band nearby can outweigh that state.", "The rest of the states lies in shells that aren't named, such as most elements' outer s, or in no orbital, as between the atoms. At the lowest empty state it is so large that the named shells are a poor description. Most metals' empty p shells aren't projected on, so their neighbours' counts and shares take in part of that weight.", "These states are calculated without spin–orbit coupling, which would split Sn 5p.", "The remaining notes are on the crystal's structure and ground state.", "The gap of a halide in r²SCAN is typically 25 to 35% too narrow, by our tests."], "values": {"filled_shells": {"Sn 5s": {"electrons_per_atom": 0.5, "centre_eV": -5.52, "lower_mark_eV": -6.3, "upper_mark_eV": -3.5}, "Sn 5p": {"electrons_per_atom": 0.6, "centre_eV": -2.99, "lower_mark_eV": -5.1, "upper_mark_eV": -1.2}, "F 2p": {"electrons_per_atom": 5.6, "centre_eV": -1.43, "lower_mark_eV": -3.6, "upper_mark_eV": -0.4}}, "shares_within_0.3_eV_of_the_valence_band_top_percent": {"F 2p": 100}, "shares_within_0.3_eV_of_the_conduction_band_bottom_percent": {"Sn 5s": 42, "F 2p": 19, "Sn 5p": 1, "the rest": 38}, "shares_of_the_highest_filled_state_percent": {"F 2p": 100}, "shares_of_the_lowest_empty_state_percent": {"Sn 5s": 40, "F 2p": 17, "the rest": 42}}, "structure": {"cell": {"a": 9.179, "b": 6.64, "c": 7.994, "beta": 116.06}, "sites": [["Na", "4e", 0, 0.4789, 0.25], ["Sn", "4a", 0, 0, 0], ["F", "4e", 0, 0.0719, 0.25], ["F", "8f", 0.0214, 0.288, 0.9718], ["F", "8f", 0.2328, 0.0308, 0.6229]], "relaxed_in": "r²SCAN", "starting_structure": "a calculated one from the Alexandria database"}, "ground_state": {"method": "r²SCAN", "program": "our DFT code", "energy_above_hull_meV_per_atom": 0, "magnetic_order": "none"}, "run_times": {"this_property": ["Our DFT code, r²SCAN single point with density of states (14 atoms, 5×5×5 k-mesh, 12×12×12 k-mesh for the density of states): 47 s on 16 vCPUs (Intel Xeon)."]}}